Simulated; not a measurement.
{"formula": "Sr3CoON2", "space_group": "P4/mmm", "property": "refractive index and optical absorption", "method": {"name": "r²SCAN by independent particles, moved to HSE06's gap, without excitons, local fields, phonons or spin–orbit coupling", "program": "dft", "known_error": "We have no test on magnets, and in our tests on 54 other crystals with direct gaps over 1.2 eV, it missed the refractive index measured below the gap by 3% on average."}, "notes": ["HSE06 can hold up moments and open a false gap in a compound that is really a metal, as many with one d electron or a mixed valence are.", "The onsets share the error of HSE06's gap. In our tests on 44 magnetic insulators of 3d metals, HSE06 missed the measured gap, mostly an edge of absorption, by 0.7 eV on average, and was usually too wide.", "The remaining notes are on the crystal's structure and ground state.", "r²SCAN can choose the wrong magnetic order, or give one to a crystal that really has none."], "caution": "Some of these results are doubtful; see the notes after them.", "structure": {"cell": {"a": 3.778, "c": 8.893}, "sites": [["Sr", "1a", 0, 0, 0], ["Sr", "2h", 0.5, 0.5, 0.2824], ["Co", "1b", 0, 0, 0.5], ["O", "1c", 0.5, 0.5, 0], ["N", "2g", 0, 0, 0.3006]], "relaxed_in": "r²SCAN", "starting_structure": "a calculated one, made by putting other elements into a structure from the Materials Project or the Crystallography Open Database and relaxing it with the learned potential PET-OMat"}, "values": {"refractive_index_at_long_wavelengths": 2.25, "electronic_permittivity": 5.04, "refractive_index_at_589_nm": 2.42, "refractive_index_at_589_nm_by_polarisation": {"across c": 2.36, "along c": 2.54}, "birefringence_at_long_wavelengths": 0.2, "birefringence_at_589_nm": 0.211, "abbe_number": null, "onset_of_direct_absorption_at_1_per_μm_eV": 2.73, "onset_above_band_gap_eV": 0.57, "onset_of_direct_absorption_at_10_per_μm_eV": 2.92, "direct_absorption_at_589_nm_per_μm": 0, "efficiency_of_an_ideal_solar_cell_0.5_μm_thick_by_direct_absorption_percent": 7.0}, "ground_state": {"method": "r²SCAN", "program": "dft", "energy_above_hull_meV_per_atom": 8, "magnetic_order": "antiferromagnetic"}, "notes_on_the_results": {"notes": ["Every transition is moved up by 1.57 eV, which makes the least direct gap 2.38 eV, as in HSE06. The band gap in HSE06 is 2.17 eV, and without phonons nothing is absorbed between the two.", "The transition across r²SCAN's least direct gap is forbidden or nearly so: its Kane energy 2|p|²/m is under 0.01 eV. The first transition at that point whose mean Kane energy is 1 eV or more lies 2.85 eV higher.", "Direct absorption that is under 1 per μm, but can still matter in a thick piece, begins at the least direct gap of 2.38 eV.", "Some polarisation reaches 1 per μm at 2.69 eV, and at 2.83 eV all of them do, a spread of 0.14 eV. By axis, it is first reached at 2.76 eV across c and 2.69 eV along c.", "Up to 9 eV, the mean ε₂, smoothed, has peaks of 5.1 at 3.7 eV, 7.8 at 4.4 eV and 4.1 at 5.7 eV.", "The mean index rises by 0.2088 from 656 to 486 nm, for an Abbe number of 6.8, which doesn't count, since the crystal absorbs at or near those wavelengths.", "Sunlight (AM1.5G) offers 11.2 mA/cm² above the band gap of 2.17 eV, of which a film 500 nm thick on a mirror, with no reflection at its front, absorbs 4.1. With only the radiative loss of a perfect absorber with that gap, a film's efficiency would be 7.0%. That is as uncertain as the absorption near the edge.", "The shift exceeds the gap that it corrects, so the strength of the absorption near the edge is uncertain. Where that absorption is strong, the index is uncertain too, even at long wavelengths. In a magnet one shift for all transitions is crude, and those within an ion's own shell, which colour many such crystals, are missing.", "The order of its spins splits polarisations that the given structure makes alike, so the spread of the onsets is unsure, and the birefringence may owe something to that order.", "The remaining notes are on the crystal's structure and ground state.", "Without a U, the gap in r²SCAN of a compound with moments on an open d shell can be several times too narrow."]}, "run_times": {"this_property": ["HSE06 single point with band energies (14 atoms, 32 k-points, bands at 2 k-points, spin-polarised): 3.1 min on 16 vCPUs (AMD EPYC).", "r²SCAN single point with independent-particle optics, 2 runs (14 atoms, 400 k-points, spin-polarised): 47 s (1 k-point for the optics, 60 empty bands) and 11 min (91 empty bands) on 16 vCPUs (AMD EPYC).", "Together these used 4.1 vCPU-hours."]}}